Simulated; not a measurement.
{"molecule": "GeF(NH2)3", "what": "The cross section and rate for the ionisation of triaminofluorogermane by electrons, with its polarisability, in the gas", "formula": "H6FGeN3", "ligands": {"NH2": "amido"}, "about": "Each species is calculated as one molecule in vacuum, in its lowest form found. Molecules are chosen to fill series, and some have never been made.", "series": ["The ions of MF(NH2)3, in the gas", "The ions of Ge(NH2)3X, in the gas", "The ions of GeFX3, in the gas", "The ions of GeF₄₋ₙ(NH2)ₙ, in the gas", "The ions of GeF(NH2)ₙ, in the gas"], "method": {"structure": "The lowest form found of the neutral, a singlet, from starts that the learned potential OrbMol-v2 proposed. It was relaxed in ωB97X-D3(BJ), in PySCF.", "cross_section": "The binary-encounter-Bethe (BEB) model of Kim and Rudd (Phys. Rev. A 50, 3954), a formula with no fitted constant, on the binding and kinetic energies of Hartree–Fock orbitals from PySCF 2.15.1. Those are in def2-TZVP. The level with the largest share (99%) of the orbital that ωB97X-D3(BJ)'s ion lacks is moved to ωB97M-V's vertical ionisation energy, as is any that lies above that, and the others keep Hartree–Fock's energies, which are often too deep. The rates depend strongly on those levels, so they're rougher than the peak. It's the total over all the ions that a collision gives, but leaves out excitation followed by autoionisation. Orbitals of like energies are listed together. Atoms beyond Ne have that basis uncontracted, and SBKJC core potentials, after Huo and Kim (Chem. Phys. Lett. 319, 576). Ionisation from those cores is left out.", "on_G₀W₀'s_levels": "The same sum, on ωB97X-D3(BJ)'s orbitals in that basis, with their binding energies from PySCF's G₀W₀ (density-fitted, by analytic continuation), and with no level moved. Each estimates a band of the photoelectron spectrum, without spin–orbit coupling, though beyond about 20 eV a real band often breaks up into satellites. Levels that DFT puts deeper than 40 eV only keep DFT's energies, and are marked so. A level's make-up is Löwdin's, in the free atoms' orbitals.", "dipole_and_polarisability": "ωB97M-V without its VV10 term, in PySCF, with all electrons in x2c-TZVPPall and diffuse functions. The polarisability is the electronic part alone, from the dipole in small static fields."}, "checks_against_measurements": ["On 13 measured peak cross sections of main-group molecules (etchants, CO2 and halides of Si, Ga, Ge and Sn), BEB on Hartree–Fock's levels is off by a mean of 1.54 Å² (20.6%), and it misses the limits that were set beforehand (20% in values, 50% in their differences, and 85% of those with the right sign). Its mean signed error is -9.8%, and its largest is 3.71 Å². Its differences between related molecules are 38% off, and 10 of the 11 that are clearly not zero have the right sign. On those 13, BEB on G₀W₀'s levels is off by 22.7%, and misses the limits too. On 7 more (alcohols, oxides of nitrogen and C2H2), which are too few to judge, the two are off by 12.5% and 20.6%, or 16.1% and 19.5% with a rough value for SiMe4.", "The rates, and the cross sections away from the peak, aren't checked.", "On 240 measured photoelectron bands up to 20 eV, of 50 small closed-shell molecules with no metal (matched in order), G₀W₀ is off by a mean of 0.24 eV (1.6%) and at most 1.0 eV, which passes the limit of 3% that was set beforehand. On 58 measured first bands of closed shells, many with heavy atoms, G₀W₀ is off by a mean of 0.15 eV (1.3%) and at most 0.5 eV, which passes the limit of 3% that was set beforehand. Radicals' aren't checked.", "On 16 measured polarisabilities (of hydrides, halides, three metallocenes and OsO4), ωB97M-V is off by a mean of 0.31 Å³ (3.6%), which passes the limit of 6% that was set beforehand, as do its trends. It had no case like this one, so this counts as unchecked."], "vertical_ionisation_energy_eV": {"ωB97M-V": 10.33, "PBE0-D3(BJ)": 9.83, "r²SCAN-D4": 9.46, "B2GP-PLYP-D3(BJ)": 10.3, "CCSD(T)": 10.38}, "Hartree–Fock_orbitals_[binding_eV,kinetic_eV,electrons]": [[11.5, 42.8, 6, "moved to the ionisation energy"], [14.8, 43.9, 4], [16.6, 58.0, 2], [16.7, 74.0, 4], [18.0, 37.1, 6], [20.1, 40.7, 2], [30.5, 49.5, 4], [31.5, 45.4, 2], [41.4, 103.0, 2], [423.0, 601.9, 6], [714.0, 1013.4, 2]], "BEB_cross_section_Å²": {"12 eV": 0.519, "15 eV": 1.45, "20 eV": 3.47, "30 eV": 7.01, "50 eV": 10.3, "70 eV": 11.2, "100 eV": 11.2, "200 eV": 9.29, "500 eV": 5.63, "1000 eV": 3.46}, "its_peak": {"eV": 84, "Å²": 11.4}, "BEB_rate_coefficient_for_Maxwellian_electrons_m³_per_s": {"kT = 2 eV": {"value": 2.5e-16, "with_the_methods'_highest_and_lowest_ionisation_energies": [2.4e-16, 4.2e-16]}, "kT = 3 eV": {"value": 2e-15, "with_the_methods'_highest_and_lowest_ionisation_energies": [2e-15, 2.9e-15]}, "kT = 5 eV": {"value": 1.3e-14, "with_the_methods'_highest_and_lowest_ionisation_energies": [1.3e-14, 1.7e-14]}, "kT = 10 eV": {"value": 7.1e-14, "with_the_methods'_highest_and_lowest_ionisation_energies": [7e-14, 8.1e-14]}}, "on_G₀W₀'s_levels": {"G₀W₀_levels_[binding_eV,kinetic_eV,electrons,make-up]": [[10.5, 44.8, 6, "89% N 2p"], [13.6, 65.3, 4, "53% F 2p, 37% N 2p"], [14.7, 54.5, 4, "40% F 2p, 40% N 2p"], [15.1, 65.5, 2, "61% F 2p, 24% N 2p"], [17.0, 36.3, 6, "63% N 2p, 29% H 1s"], [18.6, 35.6, 2, "48% N 2p, 24% Ge 4s"], [26.7, 50.4, 4, "62% N 2s, 27% H 1s"], [27.5, 45.8, 2, "58% N 2s, 25% H 1s"], [35.4, 102.9, 2, "88% F 2s"], [391.7, 601.4, 6, "100% N 1s", "DFT's"], [672.3, 1012.9, 2, "100% F 1s", "DFT's"]], "BEB_cross_section_Å²": {"12 eV": 0.424, "15 eV": 1.41, "20 eV": 3.82, "30 eV": 7.64, "50 eV": 11.2, "70 eV": 12.1, "100 eV": 12.1, "200 eV": 9.99, "500 eV": 6.04, "1000 eV": 3.71}, "its_peak": {"eV": 82, "Å²": 12.3}, "BEB_rate_coefficient_for_Maxwellian_electrons_m³_per_s": {"kT = 2 eV": 2.3e-16, "kT = 3 eV": 2e-15, "kT = 5 eV": 1.4e-14, "kT = 10 eV": 7.7e-14}, "agreement": "Its first level, at 10.51 eV, is 2% above ωB97M-V's vertical ionisation energy. Its peak is 8% above that on Hartree–Fock's levels, and its rate at kT = 3 eV is within 1% of theirs."}, "in_ωB97M-V": {"dipole_moment_D": 0.41, "mean_polarisability_Å³": 8.26}, "atoms_in_ωB97X-D3(BJ)_Å": "Ge 0.000 0.000 0.000; F 0.010 1.683 -0.511; N 1.215 -0.906 -0.992; H 2.065 -1.140 -0.500; H 1.431 -0.516 -1.898; N 0.439 -0.061 1.757; H -0.337 -0.253 2.374; H 0.980 0.717 2.106; N -1.665 -0.664 -0.268; H -2.414 0.012 -0.286; H -1.741 -1.293 -1.053", "run_times": ["ωB97X-D3(BJ) relaxations of a neutral species, with its vibrations, and its single points in four functionals and with spin–orbit coupling, and its ions at that structure, its Hartree–Fock orbitals and its dipole in small fields, in PySCF (11 atoms): 936 s on 4 vCPUs (AMD EPYC).", "ωB97X-D3(BJ) single points of a neutral and its cation, with the neutral's Hartree–Fock orbitals and G0W0 levels, in PySCF (11 atoms): 100 s on 4 vCPUs (Intel Xeon)."]}